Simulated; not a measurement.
{"formula": "Rh2SiBi", "space_group": "Pmc2_1", "property": "relaxed structure and formation energy", "method": {"name": "r²SCAN", "program": "dft", "known_error": "On compounds other than oxides and halides in our tests, it missed measured formation enthalpies by 0.06 eV per atom and volumes by 1.6% on average. Its competing phases and elements may have used any of our builds. Put on one zero, their energies agreed within 0.13 meV per atom in nine of ten, but about one magnetic run in fifty ended in another state."}, "notes": ["The values with spin–orbit coupling rest on a further run, with no atom moved. All the others leave it out. In our tests on four compounds of Pb, formation energies lay 0.12 eV per atom below measured enthalpies on average without the coupling, and 0.03 below with it.", "The hull is built from a list of measured and predicted phases of these elements, in the same method. Most of those were relaxed by a learned potential and then loosely by DFT, which in a few left the potential's cell as it was.", "In our tests the cohesive energies of 22 transition metals missed by 0.4 eV per atom on average, and a compound carries its elements' errors in proportion.", "Without spin–orbit coupling, which lowers free atoms of Tl, Pb, Bi and Po, the cohesive energy is too high.", "The states at the Fermi level are averaged over about 0.1 eV.", "A label such as Rh1 counts that element's sites, in the structure's order.", "The formation energy is relative to fcc Rh, diamond Si and rhombohedral Bi.", "Our list of phases has no other structure of this formula, so none was compared."], "values": {"formation_energy_eV_per_atom": -0.4, "energy_above_hull_meV_per_atom": 219, "cohesive_energy_eV_per_atom": 4.86, "band_gap_eV": 0.0, "states_at_fermi_level_per_eV_per_atom": 0.2, "unenhanced_sommerfeld_coefficient_mJ_per_K2_per_mol_of_atoms": 0.47, "density_g_per_cm3": 10.44, "volume_Å3_per_atom": 17.62, "magnetic_order": "none", "formation_energy_with_spin_orbit_eV_per_atom": -0.358, "band_gap_with_spin_orbit_eV": 0.0, "states_at_fermi_level_with_spin_orbit_per_eV_per_atom": 0.21, "dimensions_of_bonding": 3, "is_polar": true, "nearest_neighbours_Å": {"Rh–Si": 2.28, "Rh–Bi": 2.69}, "neighbours": {"Rh1": "1 Si at 2.28 Å, 4 Bi (2 at 2.69 and 2 at 2.75 Å) and 2 Rh at 3.06 Å", "Rh2": "4 Si (2 at 2.42 and 2 at 2.54 Å), 2 Bi at 2.72 and 2.76 Å and 4 Rh (2 at 2.87 and 2 at 3.06 Å)", "Si": "5 Rh (1 at 2.28, 2 at 2.42 and 2 at 2.54 Å), 2 Si at 3.26 Å and 2 Bi at 3.32 Å", "Bi": "6 Rh at 2.69 to 2.76 Å and 2 Si at 3.32 Å"}, "shortest_distances_of_other_pairs_Å": {"Bi–Bi": 3.53}, "lowest_mixture_of_other_formulas": [{"formula": "Rh3Si2", "space_group": "P-3m1", "share_of_atoms": 0.625, "formation_energy_eV_per_atom": -0.858, "structure_is_from": "the Materials Project"}, {"formula": "RhBi2", "space_group": "P2_1/c", "share_of_atoms": 0.375, "formation_energy_eV_per_atom": -0.22, "structure_is_from": "the Materials Project"}], "energy_above_that_mixture_meV_per_atom": 219}, "structure": {"cell": {"a": 3.69, "b": 6.703, "c": 5.698}, "sites": [["Rh", "2a", 0, 0.11, -0.0463], ["Rh", "2b", 0.5, 0.473, 0], ["Si", "2a", 0, 0.3811, 0.7133], ["Bi", "2b", 0.5, 0.1555, 0.3084]], "relaxed_in": "r²SCAN", "before_relaxation": {"source": "a guess, made by putting other elements into a known structure and scaling its cell", "space_group": "Pmc2_1", "cell": {"a": 3.758, "b": 6.521, "c": 5.775}, "sites": [["Rh", "2a", 0, 0.0683, 0], ["Rh", "2b", 0.5, 0.4602, 0.0061], ["Si", "2a", 0, 0.3466, 0.7129], ["Bi", "2b", 0.5, 0.1657, 0.3202]]}}, "notes_on_the_results": {"notes": ["DFT reaches this structure both by itself and after a learned potential has taken the relaxation's first steps. No distortion of lower symmetry was looked for, except any that an order of spins or orbitals brings, so the crystal may be unstable against one.", "No lower state came from starting with parallel spins."]}, "run_times": {"relaxation_and_ground_state": ["The learned potential PET-MAD, first guess at the structure, which DFT may not use (8 atoms): 13 s on 4 vCPUs (AMD EPYC).", "r²SCAN single point, 6 runs (8 atoms): from 13 s (60 k-points, spin-polarised) to 19 s (616 k-points) on 4 vCPUs (AMD EPYC), summing to 91 s.", "r²SCAN relaxation (8 atoms, 280 k-points, 8 steps): 16 s on 16 vCPUs (AMD EPYC).", "r²SCAN relaxation (8 atoms, 108 k-points, 7 steps): 17 s on 4 vCPUs (AMD EPYC).", "r²SCAN single point with band energies (8 atoms, 320 k-points, bands at 282 k-points): 10 s on 16 vCPUs (AMD EPYC).", "r²SCAN single point with density of states (8 atoms, 160 k-points, 1,280-point k-mesh for the density of states): 11 s on 16 vCPUs (AMD EPYC).", "r²SCAN+SOC single point with density of states (8 atoms, 160 k-points, 1,280-point k-mesh for the density of states): 38 s on 16 vCPUs (AMD EPYC).", "Together these used 28 vCPU-minutes."]}}